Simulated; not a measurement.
{"formula": "KSmTe2", "space_group": "R-3m", "property": "large polarons", "method": {"name": "r²SCAN+rVV10, by Fröhlich's model and Feynman's solution of it, from the band masses, the Born charges and the vibrations at Γ, with the response to a field in r²SCAN", "program": "our DFT code", "known_error": "In our tests on six simple semiconductors and halides, the electrons' coupling lay within 20% of the value that follows from measurements in five (listed by Devreese, arXiv:cond-mat/0004497) and was half of it in CuCl (whose measured phonon we took from memory), and holes, edges of d or f bands and compounds of Pb, Bi or Po weren't tested; none of those tests used our PAW files with 4f in the core."}, "notes": ["Spin–orbit coupling is left out. Where an edge is made of the levels of Te, other than s levels, it can change that carrier's mass severalfold, and the other values change with the mass.", "With 4f held in the core, the band edges are those of the other electrons, and the real crystal may have a 4f level between them.", "Masses are in electron masses, at the polar phonons' energy from each band edge, and α is the Fröhlich coupling. The model leaves out short-range forces, which can trap a carrier whatever its α.", "Here k is in the reciprocal vectors of the cell that is given.", "The remaining notes are on the crystal's structure and ground state.", "Sm is calculated as trivalent, with its 4f electrons held in the core, so their moment and levels are left out. Its PAW file is pslibrary's, regenerated with an added f projector that was set by agreement with VASP.", "Sm's empty 4f level may really lie below the conduction band, and narrow the gap.", "The gap in r²SCAN+rVV10 is typically 20 to 30% too narrow, by our tests.", "With spin–orbit coupling a gap in r²SCAN+rVV10 is usually too narrow, so it needn't be nearer the real one than the gap without.", "The ground state's values with spin–orbit coupling are our DFT code's without it, plus the changes that VASP finds in r²SCAN, since our DFT code can't add it with our PAW files that hold 4f electrons in the core."], "caution": "Some of these results are doubtful; see the notes after them.", "values": {"electron_frohlich_coupling": 1.59, "electron_polaron_binding_meV": 32, "electron_polaron_mass_m_e": 0.65, "hole_frohlich_coupling": 1.53, "hole_polaron_binding_meV": 31, "hole_polaron_mass_m_e": 0.65, "mean_longitudinal_polar_phonon_meV": 20}, "structure": {"cell": {"a": 4.53, "c": 24.323}, "sites": [["K", "3a", 0, 0, 0], ["Sm", "3b", 0, 0, 0.5], ["Te", "6c", 0, 0, 0.2386]], "relaxed_in": "r²SCAN+rVV10", "starting_structure": "a calculated one from the Materials Project"}, "ground_state": {"method": "r²SCAN+rVV10", "program": "our DFT code", "energy_above_hull_meV_per_atom": 0, "magnetic_order_without_4f_moments": "none"}, "notes_on_the_results": {"notes": ["ε∞ is 6.09 and ε₀ is 12.5, and 1/ε∞ − 1/ε₀, as a mean over directions, is 0.0832. The longitudinal polar modes that screen most lie at about 21 meV.", "Electrons, at the zone-boundary point k = (0, 0.5, 1): the conductivity mass is 0.45, and α uses ⟨√m⟩² = 0.53. Summed over the polar modes, α is 1.59, and with a mean phonon of 20 meV the length √(ħ/2mω) is 19.0 Å. The polaron is bound by 32.3 meV, and its mass is 0.65. With the band's anisotropy, the coupling is taken to add to the polaron's mass as α = 1.90 would in a round band. By direction and band, the masses run from about 0.25 to 1.9 or more, so one mass stands for them only roughly.", "Holes, at Γ: the conductivity mass is 0.46, and α uses ⟨√m⟩² = 0.50, over 2 bands. Summed over the polar modes, α is 1.53, and with a mean phonon of 20 meV the length √(ħ/2mω) is 19.6 Å. The polaron is bound by 31.2 meV, and its mass is 0.65. With the band's anisotropy, the coupling is taken to add to the polaron's mass as α = 1.77 would in a round band. The bands' mixing, which is left out, would make the polaron heavier. By direction and band, the masses run from about 0.16 to 2.0 or more, so one mass stands for them only roughly.", "With so narrow a calculated gap, ε∞ and a light band's mass can be far off, and the polarons' values with them.", "The remaining notes are on the crystal's structure and ground state.", "The ground state's band edges weren't searched for again with spin–orbit coupling, so its gap with that may be too wide."]}, "run_times": {"this_property": ["Our DFT code, r²SCAN+rVV10 finite-difference Γ-point phonons with their ground state (4 atoms, 108 k-points): 99 s on 16 vCPUs (AMD EPYC).", "Our DFT code, r²SCAN DFPT permittivity and Born charges with their ground state (4 atoms, 108 k-points, 864-point k-mesh for the field's response in a reduced basis, 1,176-point k-mesh for the sum of the electric susceptibility): 3.9 min on 4 vCPUs (AMD EPYC).", "Our DFT code, r²SCAN+rVV10 single point with band energies, 2 runs (4 atoms, 64 k-points): 7 s (bands at 56 k-points) and 11 s (bands at 98 k-points) on 4 vCPUs (AMD EPYC).", "Together these used 43 vCPU-minutes."]}}